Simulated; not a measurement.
{"formula": "BiCoO(PO4)", "space_group": "P2_1/c", "property": "magnetic ground state among collinear orders", "method": {"name": "r²SCAN+U (U = 2.3 eV on Co)", "program": "dft", "known_error": "On oxides and halides with a U in our tests, it told rightly whether a magnet has a net moment or is an antiferromagnet in 158 of 184, missed measured ordered moments by 0.3 μB on average, and gave an order to 10 of 11 that really have none. Its competing phases and elements may have used one too. Put on one zero, their energies agreed within 0.13 meV per atom in nine of ten, but about one magnetic run in fifty ended in another state."}, "notes": ["The moments are spins alone, and a site's is that within a sphere whose radius is about 0.4 of its atom's shortest bond.", "A label such as O2 counts that element's sites, in the structure's order.", "The values with spin–orbit coupling rest on a further run, with no atom moved and the spins started along c. All the others leave it out.", "In our tests on oxides, the gap in r²SCAN with a U missed measured ones by 0.5 eV on average, and was about as often too wide as too narrow.", "With spin–orbit coupling a gap in r²SCAN+U is usually too narrow, so it needn't be nearer the real one than the gap without."], "caution": "Some of these results are doubtful; see the notes after them.", "structure": {"cell": {"a": 5.235, "b": 11.307, "c": 7.555, "beta": 113.29}, "sites": [["Bi", "4e", 0.075, 0.0992, 0.1902], ["Co", "4e", 0.4417, 0.0838, 0.817], ["P", "4e", 0.1892, 0.6513, 0.9765], ["O", "4e", 0.1287, 0.1723, 0.6114], ["O", "4e", 0.2388, 0.0222, 0.9843], ["O", "4e", 0.2706, 0.5821, 0.1666], ["O", "4e", 0.283, 0.5811, 0.8375], ["O", "4e", 0.3184, 0.7238, 0.5105]], "relaxed_in": "r²SCAN+U (U = 2.3 eV on Co)", "starting_structure": "a measured one from the Crystallography Open Database"}, "values": {"magnetic_order": "antiferromagnetic", "kind_of_order_is_decided_in_this_method": true, "net_moment_μB_per_formula_unit": 0.0, "site_moments_μB": {"Co": [2.61, -2.61], "O2": [0.06, -0.06]}, "with_spin_orbit": {"sizes_of_spin_moments_μB": {"Co": 2.6}}, "without_it_on_the_same_k_points": {"sizes_of_spin_moments_μB": {"Co": 2.61}}, "list_of_orders": [{"order": "the ground state's order (spins opposed in none of the Co–Co pairs at 3.21 Å, all at 5.23 Å and none at 5.33 Å)", "energy_meV_per_magnetic_atom": -2.7}, {"order": "spins opposed in none of the Co–Co pairs at 3.21 Å, all at 5.23 Å and all at 5.33 Å", "energy_meV_per_magnetic_atom": -1.7}, {"order": "spins opposed in all of the Co–Co pairs at 3.21 Å, none at 5.23 Å and all at 5.33 Å", "energy_meV_per_magnetic_atom": -1.7}, {"order": "spins opposed in none of the Co–Co pairs at 3.21 Å, all at 5.23 Å and half at 5.33 Å", "energy_meV_per_magnetic_atom": -1.4}, {"order": "parallel spins", "energy_meV_per_magnetic_atom": 0}]}, "ground_state": {"method": "r²SCAN+U", "program": "dft", "energy_above_hull_meV_per_atom": 0}, "notes_on_the_results": {"notes": ["By their coarse meshes of k-points, the list's energies can be several meV off.", "Spins are parallel out to 3.21 Å, and opposed in all of the Co–Co pairs at 5.23 Å and in none at 5.33 Å. The spins form alternating (100) layers, 4.8 Å apart.", "This is the lowest state found from 14 collinear starts. The list's distances and energies, per Co, are from rougher runs with fewer k-points, on the structure relaxed from parallel spins. With the full k-points, and relaxed only where that promised a gain, this state lies 2.7 meV per Co below parallel spins. Relaxing this order promised next to no gain, so its structure is the one to which the parallel start relaxed. The list leaves out further states, from −1.1 up.", "The electrons with a U may settle in several states, and this is the lowest that a search found in this cell.", "The ground state's band edges weren't searched for again with spin–orbit coupling, so its gap with that may be too wide."]}}